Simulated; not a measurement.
{"series": "A free film of polar orthorhombic (Pca2₁) Hf0.5Zr0.5O2 with (111) faces, 4 layers of cations thick, at its crystal's own lattice", "what_changes": "what cancels the polarisation's bound charge", "about": "These values are gathered from the members' own records, and the series may have further members that aren't given here. A pair of members is compared in the methods that have both. The methods disagree on it if two put it in opposite orders, each by more than any stated margin, and it's otherwise too close to tell if one is within that margin. Signs are counted likewise. A percentage is null where the mean size is within the margin. Agreement between methods doesn't show that they're right.", "quantities": [{"quantity": "the film's gap, in eV", "methods_and_checks": [{"for": ["nothing"], "about": "Single points, in VASP unless another code is named, on r²SCAN+rVV10 structures that the learned potential PET-MAD searched, at 0 K with static nuclei. One-shot HSE06 is HSE06's energy and levels on r²SCAN+rVV10's orbitals, without self-consistency. The crystals' ionisation energies in HSE06, one-shot or self-consistent, against 9 from photoemission on oxides and GaN: 7% off on average (our mark is 10%), and 3 are too large in size; the changes between them are 71% off (mark 50%), and 24 of 27 go the right way. This missed our marks. A search with twice the effort, from another seed, found a lower form, by over 0.02 J/m², in 0 of 40 bare films that keep their phase. The largest gain was 0.00 J/m², or 0% of their mean surface energy. The records give the forms so found, but a film with no such start may have missed as much. One-shot gaps are wider than self-consistent ones by 10% in TiO2, 32% in CeO2, and within 5% of them in our other compounds that had both."}, {"for": ["1 × (F⁻ added on the polarisation's positive face and O replaced by F on its negative one)"], "about": "Single points, in VASP unless another code is named, on r²SCAN+rVV10 structures that the learned potential PET-MAD searched, at 0 K with static nuclei. One-shot HSE06 is HSE06's energy and levels on r²SCAN+rVV10's orbitals, without self-consistency. The crystals' ionisation energies in HSE06, one-shot or self-consistent, against 9 from photoemission on oxides and GaN: 7% off on average (our mark is 10%), and 3 are too large in size; the changes between them are 71% off (mark 50%), and 24 of 27 go the right way. This missed our marks. A search with twice the effort, from another seed, found a lower form, by over 0.02 J/m², in 3 of 34 films with an ending or moved ions that keep their phase. The largest gain was 0.09 J/m², or 8% of their mean surface energy. The records give the forms so found, but a film with no such start may have missed as much. One-shot gaps are wider than self-consistent ones by 10% in TiO2, 32% in CeO2, and within 5% of them in our other compounds that had both."}, {"for": ["1 × (OH⁻ added on the polarisation's positive face and H⁺ added on its negative one)"], "about": "Single points, in VASP unless another code is named, on r²SCAN+rVV10 structures that the learned potential PET-MAD searched, at 0 K with static nuclei. One-shot HSE06 is HSE06's energy and levels on r²SCAN+rVV10's orbitals, without self-consistency. The crystals' ionisation energies in HSE06, one-shot or self-consistent, against 9 from photoemission on oxides and GaN: 7% off on average (our mark is 10%), and 3 are too large in size; the changes between them are 71% off (mark 50%), and 24 of 27 go the right way. This missed our marks. A search with twice the effort, from another seed, found a lower form, by over 0.02 J/m², in 3 of 34 films with an ending or moved ions that keep their phase. The largest gain was 0.09 J/m², or 8% of their mean surface energy. The records give the forms so found, but a film with no such start may have missed as much. With hydrogen on the faces, the levels depend on which of several nearly tied arrangements is lowest. In 33 of our first 94 watered films with several forms, those within 0.1 eV of each other differed by over 0.5 eV in the vacuum's step, and by up to 1.9 eV, or 30% of an ionisation energy. One-shot gaps are wider than self-consistent ones by 10% in TiO2, 32% in CeO2, and within 5% of them in our other compounds that had both."}], "members": [{"member": "nothing", "note": "Its faces have over 11 μC/cm² of uncancelled charge.", "r²SCAN+rVV10": 3.21, "one-shot HSE06": 4.42, "HSE06": 4.21}, {"member": "1 × (F⁻ added on the polarisation's positive face and O replaced by F on its negative one)", "r²SCAN+rVV10": 4.36, "one-shot HSE06": 5.58, "HSE06": 5.47}, {"member": "1 × (OH⁻ added on the polarisation's positive face and H⁺ added on its negative one)", "r²SCAN+rVV10": 4.2, "one-shot HSE06": 5.44}], "agreement": {"margin": 0.05, "all methods": {"on_each_member's_sign": {"agree": 3, "disagree": 0}, "on_each_pair's_order": {"agree": 3, "disagree": 0}}, "one-shot HSE06 against r²SCAN+rVV10": {"on_each_member's_sign": {"agree": 3, "disagree": 0}, "on_each_pair's_order": {"agree": 3, "disagree": 0}, "mean_difference": 1.22, "mean_absolute_difference_as_percent_of_the_mean_size": 31.2, "mean_absolute_difference_in_changes_between_members_as_percent_of_their_mean_size": 2.6}, "HSE06 against r²SCAN+rVV10": {"on_each_member's_sign": {"agree": 2, "disagree": 0}, "on_each_pair's_order": {"agree": 1, "disagree": 0}, "mean_difference": 1.05, "mean_absolute_difference_as_percent_of_the_mean_size": 27.9, "mean_absolute_difference_in_changes_between_members_as_percent_of_their_mean_size": 9.6}}}, {"quantity": "the crystal's ionisation energy through the film's faces, as their mean, in eV", "methods_and_checks": [{"for": ["nothing"], "about": "Single points, in VASP unless another code is named, on r²SCAN+rVV10 structures that the learned potential PET-MAD searched, at 0 K with static nuclei. One-shot HSE06 is HSE06's energy and levels on r²SCAN+rVV10's orbitals, without self-consistency. The crystals' ionisation energies in HSE06, one-shot or self-consistent, against 9 from photoemission on oxides and GaN: 7% off on average (our mark is 10%), and 3 are too large in size; the changes between them are 71% off (mark 50%), and 24 of 27 go the right way. This missed our marks. A search with twice the effort, from another seed, found a lower form, by over 0.02 J/m², in 0 of 40 bare films that keep their phase. The largest gain was 0.00 J/m², or 0% of their mean surface energy. The records give the forms so found, but a film with no such start may have missed as much. One-shot gaps are wider than self-consistent ones by 10% in TiO2, 32% in CeO2, and within 5% of them in our other compounds that had both."}, {"for": ["1 × (F⁻ added on the polarisation's positive face and O replaced by F on its negative one)"], "about": "Single points, in VASP unless another code is named, on r²SCAN+rVV10 structures that the learned potential PET-MAD searched, at 0 K with static nuclei. One-shot HSE06 is HSE06's energy and levels on r²SCAN+rVV10's orbitals, without self-consistency. The crystals' ionisation energies in HSE06, one-shot or self-consistent, against 9 from photoemission on oxides and GaN: 7% off on average (our mark is 10%), and 3 are too large in size; the changes between them are 71% off (mark 50%), and 24 of 27 go the right way. This missed our marks. A search with twice the effort, from another seed, found a lower form, by over 0.02 J/m², in 3 of 34 films with an ending or moved ions that keep their phase. The largest gain was 0.09 J/m², or 8% of their mean surface energy. The records give the forms so found, but a film with no such start may have missed as much. One-shot gaps are wider than self-consistent ones by 10% in TiO2, 32% in CeO2, and within 5% of them in our other compounds that had both."}, {"for": ["1 × (OH⁻ added on the polarisation's positive face and H⁺ added on its negative one)"], "about": "Single points, in VASP unless another code is named, on r²SCAN+rVV10 structures that the learned potential PET-MAD searched, at 0 K with static nuclei. One-shot HSE06 is HSE06's energy and levels on r²SCAN+rVV10's orbitals, without self-consistency. The crystals' ionisation energies in HSE06, one-shot or self-consistent, against 9 from photoemission on oxides and GaN: 7% off on average (our mark is 10%), and 3 are too large in size; the changes between them are 71% off (mark 50%), and 24 of 27 go the right way. This missed our marks. A search with twice the effort, from another seed, found a lower form, by over 0.02 J/m², in 3 of 34 films with an ending or moved ions that keep their phase. The largest gain was 0.09 J/m², or 8% of their mean surface energy. The records give the forms so found, but a film with no such start may have missed as much. With hydrogen on the faces, the levels depend on which of several nearly tied arrangements is lowest. In 33 of our first 94 watered films with several forms, those within 0.1 eV of each other differed by over 0.5 eV in the vacuum's step, and by up to 1.9 eV, or 30% of an ionisation energy. One-shot gaps are wider than self-consistent ones by 10% in TiO2, 32% in CeO2, and within 5% of them in our other compounds that had both."}], "members": [{"member": "nothing", "note": "Its faces have over 11 μC/cm² of uncancelled charge."}, {"member": "1 × (F⁻ added on the polarisation's positive face and O replaced by F on its negative one)", "r²SCAN+rVV10": 7.44, "one-shot HSE06": 8.19, "HSE06": 8.17}, {"member": "1 × (OH⁻ added on the polarisation's positive face and H⁺ added on its negative one)", "r²SCAN+rVV10": 6.74, "one-shot HSE06": 7.49}], "agreement": {"margin": 0.05, "all methods": {"on_each_member's_sign": {"agree": 2, "disagree": 0}, "on_each_pair's_order": {"agree": 1, "disagree": 0}}, "one-shot HSE06 against r²SCAN+rVV10": {"on_each_member's_sign": {"agree": 2, "disagree": 0}, "on_each_pair's_order": {"agree": 1, "disagree": 0}, "mean_difference": 0.75, "mean_absolute_difference_as_percent_of_the_mean_size": 10.6, "mean_absolute_difference_in_changes_between_members_as_percent_of_their_mean_size": 0.0}}}, {"quantity": "the mean surface stress, in N/m", "methods_and_checks": [{"for": ["nothing"], "about": "Single points, in VASP unless another code is named, on r²SCAN+rVV10 structures that the learned potential PET-MAD searched, at 0 K with static nuclei. One-shot HSE06 is HSE06's energy and levels on r²SCAN+rVV10's orbitals, without self-consistency. It hasn't been checked against measurements. A search with twice the effort, from another seed, found a lower form, by over 0.02 J/m², in 0 of 40 bare films that keep their phase. The largest gain was 0.00 J/m², or 0% of their mean surface energy. The records give the forms so found, but a film with no such start may have missed as much."}, {"for": ["1 × (F⁻ added on the polarisation's positive face and O replaced by F on its negative one)", "1 × (OH⁻ added on the polarisation's positive face and H⁺ added on its negative one)"], "about": "Single points, in VASP unless another code is named, on r²SCAN+rVV10 structures that the learned potential PET-MAD searched, at 0 K with static nuclei. One-shot HSE06 is HSE06's energy and levels on r²SCAN+rVV10's orbitals, without self-consistency. It hasn't been checked against measurements. A search with twice the effort, from another seed, found a lower form, by over 0.02 J/m², in 3 of 34 films with an ending or moved ions that keep their phase. The largest gain was 0.09 J/m², or 8% of their mean surface energy. The records give the forms so found, but a film with no such start may have missed as much."}], "members": [{"member": "nothing", "note": "Its faces have over 11 μC/cm² of uncancelled charge."}, {"member": "1 × (F⁻ added on the polarisation's positive face and O replaced by F on its negative one)", "r²SCAN+rVV10": 3.87}, {"member": "1 × (OH⁻ added on the polarisation's positive face and H⁺ added on its negative one)", "r²SCAN+rVV10": 4.09}]}, {"quantity": "the vacuum's level beside the polarisation's negative face, over that beside its positive one, in eV", "methods_and_checks": [{"for": ["nothing"], "about": "Single points, in VASP unless another code is named, on r²SCAN+rVV10 structures that the learned potential PET-MAD searched, at 0 K with static nuclei. One-shot HSE06 is HSE06's energy and levels on r²SCAN+rVV10's orbitals, without self-consistency. It hasn't been checked against measurements. A search with twice the effort, from another seed, found a lower form, by over 0.02 J/m², in 0 of 40 bare films that keep their phase. The largest gain was 0.00 J/m², or 0% of their mean surface energy. The records give the forms so found, but a film with no such start may have missed as much."}, {"for": ["1 × (F⁻ added on the polarisation's positive face and O replaced by F on its negative one)"], "about": "Single points, in VASP unless another code is named, on r²SCAN+rVV10 structures that the learned potential PET-MAD searched, at 0 K with static nuclei. One-shot HSE06 is HSE06's energy and levels on r²SCAN+rVV10's orbitals, without self-consistency. It hasn't been checked against measurements. A search with twice the effort, from another seed, found a lower form, by over 0.02 J/m², in 3 of 34 films with an ending or moved ions that keep their phase. The largest gain was 0.09 J/m², or 8% of their mean surface energy. The records give the forms so found, but a film with no such start may have missed as much."}, {"for": ["1 × (OH⁻ added on the polarisation's positive face and H⁺ added on its negative one)"], "about": "Single points, in VASP unless another code is named, on r²SCAN+rVV10 structures that the learned potential PET-MAD searched, at 0 K with static nuclei. One-shot HSE06 is HSE06's energy and levels on r²SCAN+rVV10's orbitals, without self-consistency. It hasn't been checked against measurements. A search with twice the effort, from another seed, found a lower form, by over 0.02 J/m², in 3 of 34 films with an ending or moved ions that keep their phase. The largest gain was 0.09 J/m², or 8% of their mean surface energy. The records give the forms so found, but a film with no such start may have missed as much. With hydrogen on the faces, the levels depend on which of several nearly tied arrangements is lowest. In 33 of our first 94 watered films with several forms, those within 0.1 eV of each other differed by over 0.5 eV in the vacuum's step, and by up to 1.9 eV, or 30% of an ionisation energy."}], "members": [{"member": "nothing", "note": "Its faces have over 11 μC/cm² of uncancelled charge.", "r²SCAN+rVV10": 1.5, "r²SCAN": 1.51, "PBEsol": 1.38, "LDA": 1.38}, {"member": "1 × (F⁻ added on the polarisation's positive face and O replaced by F on its negative one)", "r²SCAN+rVV10": -0.38, "r²SCAN": -0.38, "PBEsol": -0.34, "LDA": -0.33}, {"member": "1 × (OH⁻ added on the polarisation's positive face and H⁺ added on its negative one)", "r²SCAN+rVV10": -0.47, "r²SCAN": -0.47, "PBEsol": -0.44, "LDA": -0.43}], "agreement": {"margin": 0.05, "all methods": {"on_each_member's_sign": {"agree": 3, "disagree": 0}, "on_each_pair's_order": {"agree": 3, "disagree": 0}}, "r²SCAN against r²SCAN+rVV10": {"on_each_member's_sign": {"agree": 3, "disagree": 0}, "on_each_pair's_order": {"agree": 3, "disagree": 0}, "mean_difference": 0.00333, "mean_absolute_difference_as_percent_of_the_mean_size": 0.4, "mean_absolute_difference_in_changes_between_members_as_percent_of_their_mean_size": 0.5}, "PBEsol against r²SCAN+rVV10": {"on_each_member's_sign": {"agree": 3, "disagree": 0}, "on_each_pair's_order": {"agree": 3, "disagree": 0}, "mean_difference": -0.0167, "mean_absolute_difference_as_percent_of_the_mean_size": 8.1, "mean_absolute_difference_in_changes_between_members_as_percent_of_their_mean_size": 8.1}, "LDA against r²SCAN+rVV10": {"on_each_member's_sign": {"agree": 3, "disagree": 0}, "on_each_pair's_order": {"agree": 3, "disagree": 0}, "mean_difference": -0.01, "mean_absolute_difference_as_percent_of_the_mean_size": 8.9, "mean_absolute_difference_in_changes_between_members_as_percent_of_their_mean_size": 8.6}}}, {"quantity": "the polar shift in the film's middle, as a percentage of the crystal's", "methods_and_checks": [{"for": ["nothing"], "about": "Single points, in VASP unless another code is named, on r²SCAN+rVV10 structures that the learned potential PET-MAD searched, at 0 K with static nuclei. One-shot HSE06 is HSE06's energy and levels on r²SCAN+rVV10's orbitals, without self-consistency. It hasn't been checked against measurements. A search with twice the effort, from another seed, found a lower form, by over 0.02 J/m², in 0 of 40 bare films that keep their phase. The largest gain was 0.00 J/m², or 0% of their mean surface energy. The records give the forms so found, but a film with no such start may have missed as much."}, {"for": ["1 × (F⁻ added on the polarisation's positive face and O replaced by F on its negative one)"], "about": "Single points, in VASP unless another code is named, on r²SCAN+rVV10 structures that the learned potential PET-MAD searched, at 0 K with static nuclei. One-shot HSE06 is HSE06's energy and levels on r²SCAN+rVV10's orbitals, without self-consistency. It hasn't been checked against measurements. A search with twice the effort, from another seed, found a lower form, by over 0.02 J/m², in 3 of 34 films with an ending or moved ions that keep their phase. The largest gain was 0.09 J/m², or 8% of their mean surface energy. The records give the forms so found, but a film with no such start may have missed as much."}, {"for": ["1 × (OH⁻ added on the polarisation's positive face and H⁺ added on its negative one)"], "about": "Single points, in VASP unless another code is named, on r²SCAN+rVV10 structures that the learned potential PET-MAD searched, at 0 K with static nuclei. One-shot HSE06 is HSE06's energy and levels on r²SCAN+rVV10's orbitals, without self-consistency. It hasn't been checked against measurements. A search with twice the effort, from another seed, found a lower form, by over 0.02 J/m², in 3 of 34 films with an ending or moved ions that keep their phase. The largest gain was 0.09 J/m², or 8% of their mean surface energy. The records give the forms so found, but a film with no such start may have missed as much. With hydrogen on the faces, the levels depend on which of several nearly tied arrangements is lowest. In 33 of our first 94 watered films with several forms, those within 0.1 eV of each other differed by over 0.5 eV in the vacuum's step, and by up to 1.9 eV, or 30% of an ionisation energy."}], "members": [{"member": "nothing", "note": "Its faces have over 11 μC/cm² of uncancelled charge.", "r²SCAN+rVV10": 75.0}, {"member": "1 × (F⁻ added on the polarisation's positive face and O replaced by F on its negative one)", "r²SCAN+rVV10": 103.0}, {"member": "1 × (OH⁻ added on the polarisation's positive face and H⁺ added on its negative one)", "r²SCAN+rVV10": 104.0}]}]}